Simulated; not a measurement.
{"formula": "BaCd2CoF8", "space_group": "P2/m", "property": "magnetic ground state among collinear orders", "method": {"name": "r²SCAN+U (U = 2.3 eV on Co)", "program": "dft", "known_error": "On oxides and halides with a U in our tests, it told rightly whether a magnet has a net moment or is an antiferromagnet in 158 of 184, missed measured ordered moments by 0.3 μB on average, and gave an order to 10 of 11 that really have none. Its competing phases and elements may have used any of our builds. Put on one zero, their energies agreed within 0.13 meV per atom in nine of ten, but about one magnetic run in fifty ended in another state."}, "notes": ["The moments are spins alone, and a site's is that within a sphere whose radius is about 0.4 of its atom's shortest bond.", "In our tests on five chlorides and bromides, the gap in r²SCAN with a U was up to 1.5 eV too narrow. We have tested no fluoride, whose gap may be several eV too narrow."], "caution": "Some of these results are doubtful; see the notes after them.", "structure": {"cell": {"a": 4.598, "b": 7.321, "c": 5.335, "beta": 90.71}, "sites": [["Ba", "1a", 0, 0, 0], ["Cd", "2l", 0.5, 0.2688, 0.5], ["Co", "1b", 0, 0.5, 0], ["F", "2m", 0.4614, 0, 0.7323], ["F", "2n", 0.3518, 0.5, 0.7512], ["F", "4o", 0.1241, 0.2944, 0.2417]], "relaxed_in": "r²SCAN+U (U = 2.3 eV on Co)", "starting_structure": "a calculated one from the Alexandria database"}, "values": {"magnetic_order": "ferromagnetic", "kind_of_order_is_decided_in_this_method": false, "net_moment_μB_per_formula_unit": 3.0, "magnetisation_T": 0.19, "site_moments_μB": {"Co": 2.66}, "list_of_orders": [{"order": "spins opposed in none of the Co–Co pairs at 4.60 Å, all at 5.33 Å and all at 7.32 Å", "energy_meV_per_magnetic_atom": -0.2}, {"order": "spins opposed in none of the Co–Co pairs at 4.60 Å, all at 5.33 Å and none at 7.32 Å", "energy_meV_per_magnetic_atom": -0.2}, {"order": "spins opposed in all of the Co–Co pairs at 4.60 Å, none at 5.33 Å and none at 7.32 Å", "energy_meV_per_magnetic_atom": -0.1}, {"order": "spins opposed in all of the Co–Co pairs at 4.60 Å, all at 5.33 Å and none at 7.32 Å", "energy_meV_per_magnetic_atom": -0.1}, {"order": "parallel spins", "energy_meV_per_magnetic_atom": 0}]}, "ground_state": {"method": "r²SCAN+U", "program": "dft", "energy_above_hull_meV_per_atom": 94}, "notes_on_the_results": {"notes": ["By their coarse meshes of k-points, the list's energies can be several meV off.", "The lowest orders that were compared lie within 1 meV per magnetic atom of each other, so in this method the crystal would order only below about 10 K, if at all, unless other pairs of spins couple more strongly.", "The magnetic order is undecided, since the lowest states are too close to rank with confidence. One of them has opposed spins and no net moment, and the values are for another.", "No state is clearly lower than this one, of those found from nine collinear starts. The list's distances and energies, per Co, are from rougher runs with fewer k-points, on the structure relaxed from parallel spins. With the full k-points, and relaxed only where that promised a gain, the best other state lies 0.2 meV per Co lower. That is so slight that parallel spins are shown by convention. The gap depends on the order: in r²SCAN+U and on the same k-points, another state, with opposed spins and no net moment, has a gap that is 0.09 eV wider. The list leaves out further states, from −0.1 up.", "The electrons with a U may settle in several states, and this is the lowest that a search found in this cell."]}}